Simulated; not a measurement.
{"formula": "Nb2NiZn3", "space_group": "P6_3/mmc", "property": "electric field gradients and quadrupole couplings", "method": {"name": "r²SCAN", "program": "our DFT code", "known_error": "In our tests on 74 crystals, none a known magnet or with a U, 83 quadrupole couplings lay typically 10% from the measured ones, but small ones can be far off, and in four salts with nearly degenerate d orbitals Fe's Mössbauer splittings were mostly 1.6 to 3 times too large."}, "notes": ["The gradients are for atoms at rest. Vzz is the tensor's principal value of largest size. A coupling is the size of eQVzz/h, for the isotope's tabulated quadrupole moment Q (Stone, IAEA, INDC(NDS)-0833, 2021).", "The gradient at Ni is less sure than the known error says. In our repeats of gradients over 0.3 × 10²¹ V/m² that passed our other checks, our DFT code's and VASP's sizes differed by over a quarter at 17 of 48 sites of Ni and 12 of 44 of Ir, against 4% of all others.", "The gradients are those of the magnetic state, whose order, uneven filling of the orbitals or slight distortion can give a site a gradient or an asymmetry that the structure's symmetry forbids. Where it makes a site's atoms differ, the largest is given. An NQR line leaves out the hyperfine field of that order, which would split it."], "caution": "Some of these results are doubtful; see the notes after them.", "structure": {"cell": {"a": 4.973, "c": 7.957}, "sites": [["Nb", "4f", "1/3", "2/3", 0.0637], ["Ni", "2a", 0, 0, 0], ["Zn", "6h", 0.8317, 0.6634, 0.25]], "relaxed_in": "r²SCAN", "starting_structure": "a calculated one from the Alexandria database"}, "values": {"sites": {"Nb": {"Vzz_1e21_V_per_m2": 1.89, "asymmetry": 0.0, "Vzz_axis": "along c (towards a neighbouring Nb)", "isotope": "93Nb", "quadrupole_coupling_size_MHz": 14.6, "highest_NQR_line_MHz": 2.44}, "Ni": {"Vzz_1e21_V_per_m2": -0.16, "asymmetry": 0.0, "isotope": "61Ni", "quadrupole_coupling_size_MHz": 0.623, "highest_NQR_line_MHz": 0.312}, "Zn": {"Vzz_1e21_V_per_m2": 3.24, "asymmetry": 0.34, "isotope": "67Zn", "quadrupole_coupling_size_MHz": 9.55, "highest_NQR_line_MHz": 2.8}}}, "ground_state": {"method": "r²SCAN", "program": "our DFT code", "energy_above_hull_meV_per_atom": 35, "magnetic_order": "ferromagnetic"}, "notes_on_the_results": {"notes": ["By Löwdin's projections, Nb's d orbitals hold 4.71 electrons, and dxy + dx²−y² − (dxz + dyz)/2 − dz² is −0.10, with z along the axis of Vzz. These counts move charge from anions to cations, so they compare only between sites with like neighbours, and to about 0.03 electron. A positive imbalance makes Vzz more positive, but uneven p orbitals, which aren't counted, often outweigh it.", "At Ni and Zn, a coarser mesh of k-points may change the gradient by up to a quarter, or by 0.04 × 10²¹ V/m² where it is small.", "The remaining notes are on the crystal's structure and ground state.", "DFT often gives a metal weak moments that the real one lacks, so this one's may not be real."]}, "run_times": {"this_property": ["Our DFT code, r²SCAN single point with electric field gradients, 2 runs (12 atoms, spin-polarised): 22 s (700 k-points) and 40 s (1,352 k-points) on 16 vCPUs (AMD EPYC).", "Our DFT code, r²SCAN single point (12 atoms, 700 k-points, spin-polarised): 27 s on 16 vCPUs (AMD EPYC).", "Together these used 24 vCPU-minutes."]}}